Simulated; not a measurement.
{"formula": "CsAu2AsSe4", "space_group": "I222", "property": "band gap", "method": {"name": "HSE06, without phonons or spin–orbit coupling, but for the values that name the coupling", "program": "dft", "known_error": "In our tests on 150 semiconductors to which it gave 1 to 4 eV, HSE06 missed the measured gap by 0.3 eV on average, and was up to about 1 eV too narrow in ionic ones."}, "notes": ["The change that spin–orbit coupling makes to the gap is from HSE06 made self-consistent with it.", "Coordinates of k are in the reciprocal axes of the conventional cell."], "structure": {"cell": {"a": 6.475, "b": 8.412, "c": 9.067}, "sites": [["Cs", "2a", 0, 0, 0], ["Au", "4j", 0, 0.5, 0.1667], ["As", "2c", 0, 0, 0.5], ["Se", "8k", 0.1974, 0.1692, 0.3479]], "relaxed_in": "r²SCAN+rVV10", "starting_structure": "a calculated one from the Alexandria database"}, "values": {"band_gap_eV": 1.52, "gap_type": "direct", "valence_top_at": "zone-boundary point k = (0, 0, 1)", "conduction_bottom_at": "zone-boundary point k = (0, 0, 1)", "least_direct_gap_eV": 1.52, "band_gap_with_spin_orbit_eV": 1.49, "least_direct_gap_with_spin_orbit_eV": 1.49}, "ground_state": {"method": "r²SCAN+rVV10", "program": "dft", "energy_above_hull_meV_per_atom": 57, "band_gap_eV": 0.97, "band_gap_with_spin_orbit_eV": 0.94, "magnetic_order": "none"}, "run_times": {"this_property": ["HSE06 single point with band energies, 2 runs (8 atoms): 21 s (3×3×3 k-mesh, bands at 1 k-point) and 55 s (75 k-points, bands at 7 k-points) on 16 vCPUs (Intel Xeon).", "HSE06+SOC single point with band energies (8 atoms, 3×3×3 k-mesh, bands at 1 k-point): 51 s on 16 vCPUs (AMD EPYC).", "Together these used 34 vCPU-minutes."]}}